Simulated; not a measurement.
{"guest": "N", "face": "NiSi₂(111)", "about": "N in place of Ni, from the face inwards. That bears on whether it gathers at the face of a growing film of NiSi2, or is buried in it. The face was cut from the crystal with a = 5.44 Å, with Si outermost.", "method": "Plane-wave PAW DFT in VASP 6.6.1, with its usual datasets at 450 eV. rev-vdW-DF2 made the structures, from the proposals of the learned potential PET-MAD. RPBE, BEEF-vdW and r²SCAN+rVV10 are single points on those, with all lengths scaled to each one's own lattice. The face is an ideal one, in a small cell with no other defect, and energies are electronic unless they say otherwise. The slab is Ni16Si32, 10.9 Å thick with its lowest 16 atoms held, in a cell of 0.51 nm² by 24.5 Å. Its k-mesh is 3×3 for structures and 5×5 for energies, which are extrapolated from a Gaussian smearing of 0.2 eV, and have a dipole correction. The slab's runs have no spin, and each state was tested for a magnet from one start in rev-vdW-DF2. Against rev-vdW-DF2's, lengths are +0.8% in RPBE, +0.3% in BEEF-vdW, -1.0% in r²SCAN+rVV10. The guest is counted from NH3 less 3/2 H2, in the gas, and the atom that it replaces from ferromagnetic solid Ni, which needn't be in equilibrium with this compound.", "search": "One Ni atom was replaced in each of 2 of its planes. At each site, PET-MAD relaxed 32 starts up to 1.5 Å off the site, and DFT the lowest one or two that stayed within 2.4 Å of it and left the other atoms on theirs. Any structure in which whole planes of the film had slid was set aside, even if lower, since these values are for the unfaulted film. The guest may be lower between the atoms, on top of the face, or where a neighbour has filled the site, none of which is sought here, and nor is any barrier.", "known_errors": ["Our check against measurements, mostly quoted ones, had only lone atoms in pure metals, with no halogen and only two on a lattice site. It added the interstitials' zero-point energies. For the deepest H's energy against the enthalpy of solution in the bulk, in 14 cases (H), rev-vdW-DF2 was off by a mean 0.11 eV (24% of their mean size), and by 21% in the changes between them, which met our mark. The first figure is 42% in RPBE, 52% in BEEF-vdW and 23% in r²SCAN+rVV10. For the face's state against the deepest, beside the enthalpy of segregation, in 15 cases (C, S, Si and H), rev-vdW-DF2 was off by a mean 0.29 eV (23% of their mean size), and by 56% in the changes between them, which missed our mark. The first figure is 25% in RPBE, 25% in BEEF-vdW and 30% in r²SCAN+rVV10. Those on a lattice site were off by 0.70 eV (50%) and 0.75 eV (79%), against measurements that we had marked beforehand as weak.", "In random samples, the differences between a case's states and tops moved by a mean 0.01 eV (1% of their mean size) and at most 0.10 eV, in 174 cases, with two more k-points each way in rev-vdW-DF2. Lone atoms' formation energies then moved by a mean 0.01 eV (1% of their mean size) and at most 0.14 eV, in 171 cases. The Bader charges' grid wasn't tested.", "Our DFT code, a second code with its own datasets, differed on the energies between states and tops by a mean 0.02 eV (1% of their mean size) and at most 0.14 eV, in 122 cases, and in r²SCAN+rVV10 by a mean 0.02 eV (1% of their mean size) and at most 0.15 eV, in 122 cases. It didn't repeat the formation energies.", "On lattice sites, a larger slab moved those differences in rev-vdW-DF2 by a mean 0.11 eV (13% of their mean size) and at most 0.53 eV, in 18 cases, and the formation energies by a mean 0.09 eV (5% of their mean size) and at most 0.59 eV, in 20 cases.", "Between the atoms, a larger slab moved those differences in rev-vdW-DF2 by a mean 0.08 eV (4% of their mean size) and at most 0.37 eV, in 9 cases, and the formation energies by a mean 0.05 eV (4% of their mean size) and at most 0.20 eV, in 9 cases.", "With three times the starts, on the same potential, 1 of 119 states and 1 of 15 tops were new or over 0.05 eV lower."], "sites": [{"site_under_the_outermost_atoms_Å": 0.7, "the_guest_lies": "beside or over the vacancy, rather than in it", "formation_energy_eV": {"rev-vdW-DF2": 2.61, "RPBE": 2.95, "BEEF-vdW": 2.6, "r²SCAN+rVV10": 3.08, "range": "0.48 eV, 17% of their mean size", "signs": "agree"}, "energy_over_that_at_3.8_Å_eV": {"rev-vdW-DF2": -0.37, "RPBE": -0.55, "BEEF-vdW": -0.49, "r²SCAN+rVV10": -0.56, "range": "0.19 eV, 39% of their mean size", "signs": "agree"}, "in_rev-vdW-DF2": {"move_off_the_site_Å": 1.46, "height_over_the_clean_face's_outermost_atoms_Å": 0.74, "nearest_neighbours_Å": {"Si": [1.83, 1.83, 1.83]}, "bader_charge_e": -2.07, "largest_move_of_a_film_atom_Å": 0.54, "it_and_its_neighbours_Å": "N 0.00 0.00 0.74; Si 1.48 -0.81 0.02; Si -0.04 1.68 0.02; Si -1.44 -0.87 0.02"}}, {"site_under_the_outermost_atoms_Å": 3.8, "the_guest_lies": "beside or over the vacancy, rather than in it", "formation_energy_eV": {"rev-vdW-DF2": 2.98, "RPBE": 3.5, "BEEF-vdW": 3.09, "r²SCAN+rVV10": 3.64, "range": "0.66 eV, 20% of their mean size", "signs": "agree"}, "in_rev-vdW-DF2": {"move_off_the_site_Å": 1.6, "height_over_the_clean_face's_outermost_atoms_Å": -4.09, "nearest_neighbours_Å": {"Si": [1.74, 1.74, 1.77]}, "bader_charge_e": -2.21, "largest_move_of_a_film_atom_Å": 0.66, "it_and_its_neighbours_Å": "N 0.00 0.00 -4.09; Si -1.06 -0.77 -2.95; Si -0.70 1.48 -4.68; Si 1.11 -1.30 -4.54"}}], "doubts": ["Some of these results are doubtful; see the notes after them."], "notes_on_the_results": {"doubts": ["The state at 3.8 Å has a whole plane of the film shifted sideways by 0.3 Å, so its energy may depend on the slab's size."]}, "run_times": ["rev-vdW-DF2 single points on a crystal at several volumes in VASP, 2 runs (1 to 3 atoms): 356 to 471 s each on 16 vCPUs (AMD EPYC).", "RPBE single points on a crystal at several volumes in VASP, 2 runs (1 to 3 atoms): 41 to 51 s each on 16 vCPUs (AMD EPYC).", "BEEF-vdW single points on a crystal at several volumes in VASP, 2 runs (1 to 3 atoms): 380 to 430 s each on 16 vCPUs (AMD EPYC).", "r²SCAN+rVV10 single points on a crystal at several volumes in VASP, 2 runs (1 to 3 atoms): 106 to 172 s each on 16 vCPUs (AMD EPYC).", "a search with the learned potential PET-MAD, 3 runs (48 atoms): 31 to 81 s each on 16 vCPUs (AMD EPYC).", "rev-vdW-DF2 relaxation of a slab in VASP, with the learned potential PET-MAD choosing the steps, 6 runs (48 atoms): 281 to 458 s each on 16 vCPUs (AMD EPYC, Intel Xeon).", "rev-vdW-DF2 single point on a slab in VASP, with Bader's charges by critic2, 4 runs (48 atoms): 311 to 512 s each on 16 vCPUs (AMD EPYC, Intel Xeon).", "RPBE, BEEF-vdW and r²SCAN+rVV10 single points on a slab in VASP, 3 runs (48 atoms): 1,384 to 1,713 s each on 16 vCPUs (AMD EPYC).", "rev-vdW-DF2 test for spin in VASP, 3 runs (48 atoms): 529 to 862 s each on 16 vCPUs (AMD EPYC, Intel Xeon).", "rev-vdW-DF2 relaxation of a molecule, and its single points in four functionals, in VASP, 2 runs (2 to 4 atoms): 132 to 197 s each on 16 vCPUs (AMD EPYC, Intel Xeon)."]}